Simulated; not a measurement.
{"formula": "CsPa2F11", "space_group": "Ibam", "property": "electric field gradients and quadrupole couplings", "method": {"name": "r²SCAN", "program": "dft", "known_error": "In our tests on 74 crystals, 83 quadrupole couplings of various elements lay typically 10% from the measured ones, and within 25% four times in five, though small ones can be far off."}, "notes": ["The gradients are for atoms at rest. Vzz is the tensor's principal value of largest size. A coupling is the size of eQVzz/h, for the isotope's tabulated quadrupole moment Q (Stone, IAEA, INDC(NDS)-0833, 2021). A site's number counts its element's sites in the structure's order. The gradients are calculated with harder PAW data than usual, which can change the gradients at elements other than Pa by about a tenth.", "Spin–orbit coupling is left out, which can move the gradients at and beside Pa. In our tests it moved some heavy elements' by next to nothing, and Bi's in Bi₂Se₃ by over half.", "The remaining notes are on the crystal's structure and ground state.", "Few compounds of Pa have been made, so a missing competing phase is likelier than usual.", "Where empty 5f levels set the gap, that in r²SCAN can be far narrower than a hybrid functional's, and we haven't tested it against measurement.", "With spin–orbit coupling a gap in r²SCAN is usually too narrow, so it needn't be nearer the real one than the gap without."], "values": {"sites": {"Cs": {"Vzz_1e21_V_per_m2": -4.84, "asymmetry": 0.44, "isotope": "133Cs", "quadrupole_coupling_size_MHz": 0.402, "highest_NQR_line_MHz": 0.084}, "Pa": {"Vzz_1e21_V_per_m2": 29.4, "asymmetry": 0.49, "Vzz_axis": "towards a neighbouring F"}, "F1": {"Vzz_1e21_V_per_m2": 7.47, "asymmetry": 0.29}, "F2": {"Vzz_1e21_V_per_m2": 7.07, "asymmetry": 0.04}, "F3": {"Vzz_1e21_V_per_m2": 3.64, "asymmetry": 0.3}, "F4": {"Vzz_1e21_V_per_m2": 3.47, "asymmetry": 0.39}}}, "structure": {"cell": {"a": 8.563, "b": 10.878, "c": 14.143}, "sites": [["Cs", "4a", 0, 0, 0.25], ["Pa", "8j", 0.1398, 0.3191, 0], ["F", "4d", 0.5, 0, 0], ["F", "8j", 0.1346, 0.7163, 0], ["F", "16k", 0.0934, 0.1988, 0.1103], ["F", "16k", 0.2485, 0.4209, 0.105]], "relaxed_in": "r²SCAN", "starting_structure": "a calculated one from the Alexandria database"}, "ground_state": {"method": "r²SCAN", "program": "dft", "energy_above_hull_meV_per_atom": 24, "magnetic_order": "none"}, "run_times": {"this_property": ["r²SCAN single point with electric field gradients (28 atoms, 72 k-points, 800 eV cutoff): 99 s on 16 vCPUs (Intel Xeon)."]}}